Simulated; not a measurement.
{"material": "amorphous Ga₉Ge₇Te₈₄", "nominal_atomic_percent": {"Ga": 9.0, "Ge": 7.0, "Te": 84.0}, "how_its_cells_were_made": "A learned potential (a NEP) cooled 6 melts of about 100 atoms (starting temperature 1200 K) at 0.7 K/ps, under 0.3 GPa, and another, PET-MAD, annealed them. VASP, in r²SCAN+rVV10 without spin, then relaxed each glass's atoms and volume at 0 K. The melts were cooled under a load, which was chosen to bring six trial glasses near their measured densities. So fast a quench leaves more disorder than a real glass has, and the composition may really crystallise or unmix.", "cell": "Number 1 of 6. One cell's values scatter about the glass's.", "atoms_in_the_cell": {"Ga": 10, "Ge": 7, "Te": 87}, "structure": {"method": "A learned potential's quench, last relaxed in r²SCAN+rVV10 by our DFT code.", "cubic_cell_side_angstrom": 15.404, "positions_angstrom": {"Ga": [[1.44, 5.63, 10.47], [7.88, 5.36, 4.41], [1.13, 6.57, 14.58], [5.37, 4.67, 1.92], [7.67, 15.18, 5.71], [9.7, 9.28, 11.42], [6.08, 1.41, 10.63], [4.52, 0.77, 3.14], [7.52, 12.57, 12.82], [9.63, 2.12, 11.52]], "Ge": [[10.81, 4.44, 6.49], [1.44, 0.54, 5.83], [0.46, 6.76, 2.84], [13.61, 1.89, 7.48], [15.36, 8.82, 5.97], [4.17, 13.48, 10.44], [5.95, 9.8, 10.85]], "Te": [[8.79, 6.93, 2.38], [12.11, 9.93, 1.37], [6.71, 9.34, 6.71], [7.16, 2.27, 6.54], [11.76, 4.51, 4.05], [8.37, 13.52, 7.57], [3.26, 4.12, 0.44], [12.06, 13.53, 6.59], [2.29, 11.7, 3.15], [13.05, 1.77, 4.71], [7.91, 0.68, 15.38], [11.21, 10.28, 7.86], [0.25, 11.8, 11.53], [10.66, 7.38, 14.38], [1.64, 9.17, 11.96], [0.79, 1.8, 8.05], [1.59, 13.94, 10.4], [8.25, 7.45, 12.59], [9.41, 14.33, 13.43], [8.99, 6.29, 6.58], [7.67, 13.62, 2.1], [8.39, 11.38, 5.76], [4.52, 10.13, 5.28], [5.46, 9.55, 2.68], [8.35, 0.11, 10.58], [5.13, 4.43, 13.36], [0.66, 12.52, 7.39], [5.66, 14.16, 4.4], [15.05, 11.25, 5.05], [8.11, 11.3, 10.55], [14.77, 8.39, 13.97], [8.18, 9.62, 3.08], [14.92, 4.62, 15.4], [10.98, 12.86, 4.2], [5.16, 13.82, 12.83], [13.32, 11.14, 9.47], [15.08, 3.96, 11.34], [0.93, 3.98, 2.33], [4.86, 1.7, 12.95], [2.83, 13.71, 6.19], [3.11, 2.29, 4.76], [12.85, 1.39, 1.75], [9.76, 2.09, 7.27], [12.86, 4.42, 8.18], [9.13, 4.19, 9.95], [1.9, 7.15, 5.18], [13.89, 14.53, 13.2], [15.12, 15.28, 1.88], [7.65, 10.98, 14.88], [13.89, 12.66, 1.67], [6.48, 3.85, 9.53], [13.25, 7.3, 0.84], [11.45, 10.4, 13.0], [4.34, 12.57, 1.35], [14.4, 14.69, 5.15], [6.56, 2.27, 2.18], [5.51, 9.34, 13.48], [4.13, 7.3, 8.09], [3.08, 4.81, 8.64], [11.34, 3.34, 14.7], [10.64, 8.03, 9.35], [9.89, 12.7, 0.36], [14.93, 7.38, 10.02], [12.27, 0.29, 9.22], [15.27, 5.44, 6.42], [3.4, 15.16, 0.99], [0.44, 0.91, 14.22], [0.82, 9.97, 1.53], [2.91, 6.5, 12.57], [0.58, 9.38, 8.45], [4.64, 0.12, 8.88], [2.49, 7.63, 1.23], [12.2, 1.72, 11.62], [6.31, 7.37, 10.03], [9.23, 3.42, 3.16], [6.93, 6.22, 0.48], [11.78, 5.36, 12.89], [11.72, 12.63, 11.29], [11.58, 9.6, 4.05], [9.45, 15.27, 3.63], [3.14, 10.8, 13.73], [4.09, 11.04, 9.51], [8.65, 3.03, 13.88], [5.29, 5.38, 4.39], [13.34, 7.32, 5.3], [1.33, 1.79, 11.75], [14.96, 12.3, 14.48]]}}, "density": {"method": "The volume that VASP's r²SCAN+rVV10 gave after the learned potential's quench.", "known_error": "It was about 4% under the measured density in 32 chalcogenide glasses and films.", "g_per_cm3": 5.59}, "thermal_conductivity": {"method": "Calculated by the harmonic theory of Allen and Feldman, in r²SCAN+rVV10 without spin, by our plane-wave PAW DFT code. That relaxed the cell's atoms again at its volume, to 0.003 eV/Å, and found its force constants by perturbation theory, at 420 eV and Γ. They were interpolated to 4×4×4 wavevectors. The long-ranged forces of the Born charges are left out in this cell, where the filled and empty levels at that k-point, which may be a defect's, lie within 0.5 eV, and the levels there are smeared by 0.05 eV. A mode's diffusivity sums its couplings to the others by the heat flux, and we gave that sum's delta function a Gaussian's standard deviation of 0.26 meV, which is four spacings of the lower half of the modes. The modes have Bose–Einstein statistics, and the structure is frozen at every temperature. Anharmonicity, the long free paths of sound waves, any electrons' heat and a film's interfaces are left out.", "known_error": "It usually reads low, and it failed its check on changes. For about 35 chalcogenide glasses and films at room temperature, it gave a median of about 0.75 of the measured value, and 0.6 to 1.15 for eight in ten. Most bulk selenides read about 0.7, as did Ge₂Sb₂Te₅, the best-measured film, while one laboratory's films and two Te-rich glasses mostly read high. It followed the changes among bulk Ge–Ga–Se glasses, but among like tellurides it did worse than assuming none. Other temperatures are unchecked, and many such glasses soften or crystallise below 600 K.", "at_300_k_w_per_m_k": 0.133, "along_x_y_and_z_at_300_k_w_per_m_k": [0.132, 0.137, 0.13], "by_temperature_w_per_m_k": {"100 K": 0.127, "150 K": 0.13, "200 K": 0.132, "250 K": 0.132, "300 K": 0.133, "400 K": 0.133, "500 K": 0.133, "600 K": 0.134}}, "run_times": ["r²SCAN+rVV10 relaxation, perturbation theory and Allen–Feldman sums in our DFT code (104 atoms): 6,130 s on 16 vCPUs (AMD EPYC)."]}